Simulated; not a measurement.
{"formula": "Pd2Bi3", "space_group": "R-3c", "property": "orbital make-up of the electronic states", "method": {"name": "r²SCAN+rVV10, with Löwdin's projections of the states", "program": "our DFT code", "known_error": "In our tests on 61 crystals, our DFT code and VASP agreed within 0.05 eV on a centre and 1 point on a share nine times in ten, but another choice of orbitals often changes a share by 10 to 60% of itself, and typically moves a centre by 0.1 eV, or by 0.3 for an early metal's d and 0.7 for a metal's p."}, "notes": ["Our DFT code projects the states on free atoms' orbitals, made orthogonal by Löwdin's method, and our own script averages over energy, so counts and shares are approximate.", "A shell's centre is the mean energy of the middle 80% of its filled states, over all its element's atoms, and its marks are the means around their 10% and 90% points. Its count includes its share of the bonds, so a formally empty shell has one too.", "Energies are from the Fermi level, and states are counted down to −12 eV, or −17 for Bi 6s and Bi 6p. A shell may have gaps between its marks, so its centre is a mean and needn't be a level. Weight in a distant band can pull a mark far out, and the centre too.", "Densities of states are of both spins, and are converged to about 5%, except beside narrow peaks and in dips. Those at the Fermi level are averaged over about 0.1 eV, so beside a steep edge they take in its tail.", "The rest of the states lies in shells that aren't named, such as most elements' outer s, or in no orbital, as between the atoms. Most metals' empty p shells aren't projected on, so their neighbours' counts and shares take in part of that weight.", "These states are calculated without spin–orbit coupling, which would split Bi 6p."], "structure": {"cell": {"a": 7.195, "c": 16.778}, "sites": [["Pd", "12c", 0, 0, 0.1641], ["Bi", "18e", 0.3394, 0, 0.25]], "relaxed_in": "r²SCAN+rVV10", "starting_structure": "a calculated one from the Alexandria database"}, "values": {"filled_shells": {"Pd 4d": {"electrons_per_atom": 9.3, "centre_eV": -3.4, "lower_mark_eV": -4.7, "upper_mark_eV": -1.9}, "Bi 6s": {"electrons_per_atom": 1.8, "centre_eV": -11.01, "lower_mark_eV": -12.1, "upper_mark_eV": -5.6}, "Bi 6p": {"electrons_per_atom": 3.1, "centre_eV": -2.94, "lower_mark_eV": -5.4, "upper_mark_eV": -0.6}}, "states_at_the_fermi_level_per_eV_per_atom": 0.5, "mean_states_per_eV_per_atom_in_ranges_from_the_fermi_level": {"−1.5 to 0 eV": 0.58, "−0.3 to 0 eV": 0.46, "0 to 0.3 eV": 0.45, "0 to 1.5 eV": 0.42}, "shares_at_the_fermi_level_percent": {"Bi 6p": 68, "Pd 4d": 20, "Bi 6s": 7, "the rest": 5}, "states_at_the_fermi_level_per_eV_per_atom_of_its_element": {"Pd 4d": 0.25, "Bi 6s": 0.058, "Bi 6p": 0.56}}, "ground_state": {"method": "r²SCAN+rVV10", "program": "our DFT code", "energy_above_hull_meV_per_atom": 59, "magnetic_order": "none"}, "notes_on_the_results": {"notes": ["Within 1.5 eV of the Fermi level the density of states, per eV and atom and averaged over about 0.1 eV, is highest (0.75) at −0.90 eV. Within 1.5 eV of the Fermi level it is lowest (0.26) at +1.35 eV."]}, "run_times": {"this_property": ["Our DFT code, r²SCAN+rVV10 single point with density of states (10 atoms, 6×6×6 k-mesh, 11×11×11 k-mesh for the density of states): 49 s on 16 vCPUs (Intel Xeon)."]}}